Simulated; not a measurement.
{"formula": "C20H22F4I2N4O2", "space_group": "P-1", "property": "band gap", "method": {"name": "HSE06, without phonons or spin–orbit coupling, but for the values that name the coupling", "program": "dft", "known_error": "In our tests on crystals of molecules or rare-gas atoms, HSE06's gap was 2 to 4.6 eV narrower than our G₀W₀'s and 3.8 narrower than one measured band gap, though 0.3 above one edge of absorption."}, "notes": ["The change that spin–orbit coupling makes to the gap is from HSE06 made self-consistent with it.", "Coordinates of k are in the reciprocal axes of the conventional cell."], "values": {"band_gap_eV": 4.13, "gap_type": "indirect", "valence_top_at": "zone-boundary point k = (0, 0, 0.5)", "conduction_bottom_at": "zone-boundary point k = (0, 0.5, −0.5)", "least_direct_gap_eV": 4.22, "least_direct_gap_at": "zone-boundary point k = (0, 0.5, −0.5)", "band_gap_with_spin_orbit_eV": 3.88, "least_direct_gap_with_spin_orbit_eV": 3.97}, "structure": {"cell": {"a": 4.865, "b": 5.023, "c": 22.332, "alpha": 95.37, "beta": 92.71, "gamma": 91.36}, "sites": [["C", "2i", 0.0485, 0.4223, 0.0264], ["C", "2i", 0.1306, 0.6895, 0.586], ["C", "2i", 0.1858, 0.4338, 0.3397], ["C", "2i", 0.2596, 0.939, 0.5646], ["C", "2i", 0.2782, 0.5528, 0.7754], ["C", "2i", 0.3057, 0.1134, 0.251], ["C", "2i", 0.3591, 0.3486, 0.2885], ["C", "2i", 0.3482, 0.7905, 0.8103], ["C", "2i", 0.4405, 0.8747, 0.5118], ["C", "2i", 0.428, 0.4814, 0.7256], ["H", "2i", 0.0152, 0.5729, 0.5487], ["H", "2i", 0.0968, 0.0459, 0.3561], ["H", "2i", 0.0963, 0.0723, 0.5519], ["H", "2i", 0.1129, 0.4259, 0.7886], ["H", "2i", 0.1385, 0.9766, 0.2594], ["H", "2i", 0.2885, 0.5572, 0.6019], ["H", "2i", 0.239, 0.8511, 0.8505], ["H", "2i", 0.3225, 0.7572, 0.4749], ["H", "2i", 0.3823, 0.0491, 0.6018], ["H", "2i", 0.3839, 0.2959, 0.6976], ["H", "2i", 0.3912, 0.2514, 0.4746], ["O", "2i", 0.1636, 0.6746, 0.3566], ["N", "2i", 0.0528, 0.242, 0.3657], ["N", "2i", 0.4477, 0.0454, 0.2026], ["I", "2i", 0.2254, 0.6892, 0.1026], ["F", "2i", 0.1673, 0.7158, 0.9553], ["F", "2i", 0.2386, 0.2486, 0.0078]], "relaxed_in": "r²SCAN+rVV10", "starting_structure": "a measured one from the Crystallography Open Database"}, "ground_state": {"method": "r²SCAN+rVV10", "program": "dft", "energy_above_hull_meV_per_atom": 289, "band_gap_eV": 3.28, "band_gap_with_spin_orbit_eV": 3.06, "magnetic_order": "none"}, "run_times": {"this_property": ["HSE06 single point with band energies (54 atoms, 16 k-points, bands at 5 k-points): 29 s on 32 vCPUs (Intel Xeon).", "HSE06 single point with band energies (54 atoms, 12 k-points, bands at 2 k-points): 58 s on 16 vCPUs (Intel Xeon).", "HSE06+SOC single point with band energies (54 atoms, 12 k-points, bands at 2 k-points): 3.4 min on 32 vCPUs (Intel Xeon).", "Together these used 2.3 vCPU-hours."]}}